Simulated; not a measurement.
{"formula": "CsCeCdSe3", "space_group": "Cmcm", "property": "the band gap in LAK, TASK, mTASK or HLE17, semilocal stand-ins for a hybrid", "method": {"name": "a meta-GGA made for gaps, starting from the crystal as relaxed in r²SCAN+rVV10", "program": "VASP 6.6.1", "settings": {"functional": "LAK"}, "run_in": "LAK", "in_general": "Each meta-GGA is self-consistent on the ground state's structure and magnetic order, without spin–orbit coupling. In our tests against measured gaps, mean errors for s–p semiconductors and wide-gap insulators were: TASK +0.1 and −0.5 eV, mTASK +0.4 and +0.5, LAK −0.2 and −2.4, HLE17 −0.3 and −1.7, and r²SCAN −0.6 and −2.5. All were low for oxides with empty d shells, and TASK averaged −0.7 in oxides and fluorides. VASP gives the levels, and our own scripts find the band edges. Any check in GPAW calls Libxc through a wrapper of our own for LAK and HLE17, and makes some of its PAW files afresh.", "caveats": ["In an insulator, potentials of this kind put the f levels of Ce too near the Fermi level. So a real gap that involves them usually comes out too small, and is often missing where the shell holds electrons."]}, "notes": ["In an insulator, potentials of this kind put the f levels of Ce too near the Fermi level. So a real gap that involves them usually comes out too small, and is often missing where the shell holds electrons."], "caution": "Some of these results are doubtful; see the notes after them.", "structure": {"cell": {"a": 4.396, "b": 15.705, "c": 11.422}, "sites": [["Cs", "4c", 0, 0.2573, 0.25], ["Ce", "4a", 0, 0, 0], ["Cd", "4c", 0, 0.5404, 0.25], ["Se", "4c", 0, 0.9396, 0.25], ["Se", "8f", 0, 0.3761, 0.5527]], "relaxed_in": "r²SCAN+rVV10", "starting_structure": "a measured one from the Crystallography Open Database"}, "values": {"band_gap_in_LAK_in_eV": 0.71, "excess_of_the_least_direct_gap_over_the_band_gap_in_LAK_in_eV": 0.02}, "notes_on_the_results": {"notes": ["Band gap in LAK, by VASP, on the structure and in the magnetic order that r²SCAN+rVV10 gave: 0.71 eV, indirect. The least direct gap is 0.73 eV. That is in the zone of the magnetic cell, which is twice as large as the crystal's primitive cell and folds its bands. Its open shell may be in other orbitals than the ground state's, as it began from a run in r²SCAN that had a gap of 0.34 eV on its own mesh.", "Band gap in r²SCAN+rVV10 itself, by our DFT code in the ground state: 1.09 eV, direct.", "Moments within atomic spheres in LAK: Ce 0.98 μB (r²SCAN+rVV10 has 1.02)."], "on_the_method": {"caveats": ["The least direct gap is 0.73 eV. That is in the zone of the magnetic cell, which is twice as large as the crystal's primitive cell and folds its bands. Its open shell may be in other orbitals than the ground state's, as it began from a run in r²SCAN that had a gap of 0.34 eV on its own mesh."]}}, "run_times": {"this_calculation": ["VASP, LAK ground state and band-edge search, including its r²SCAN start (24 atoms, 12 k-points, spin-polarised): 2.1 h on 16 vCPUs (Intel Xeon)."]}}